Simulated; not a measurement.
{"material": "amorphous Zr₀.₉Ga₀.₁O₁.₉₅ on GaP", "family": "amorphous insulators on silicon, germanium and other cubic channels", "design": {"channel": "GaP", "host": "Zr", "guest": "Ga", "share": 0.1, "nitrogen": 0}, "what": "one periodic stack of amorphous Zr₀.₉Ga₀.₁O₁.₉₅ and GaP(001), with two interfaces", "formula": "Ga52Zr36O90P40", "method": "A stack is periodic, with two abrupt interfaces on GaP(001), and has no native oxide, interlayer, hydrogen or fixed charge. Both of the channel's faces end in Ga. The insulator has just enough extra anions to take the electrons of the faces' cut bonds. The insulator was melted and quenched between the faces by the learned potential PET-MAD, with every mass set to 25 u, under restraints that keep the channel whole, its back bonds free of anions, the anions apart and the film unpolarised. Then r²SCAN relaxed it for up to about eight steps at one k-point, with the channel's inner planes held, and lined up the two sides by the potentials at their atoms. The insulator's edges are medians over 6 cells of the glass alone, which PET-MAD quenched and r²SCAN relaxed. They are from PBE0 with 1/ε∞ of exact exchange, in one snapshot of PET-MAD's zero-point and 300 K vibrations. The channel's edges are HSE06's at r²SCAN's lattice, with the valence edge raised as spin–orbit coupling raises r²SCAN's. The code is our DFT code, but for the channel's lattice and spin–orbit shift and the glass's ε∞, which are VASP's.", "check_against_measurements": {"summary": "This method failed its check, against internal photoemission from one group on 12 channels and photoemission from seven groups on silicon. Between channels, a change in the insulator's conduction edge over the channel's valence edge was 0.68 eV off (root mean square), where 0.5 was allowed and predicting no change gives 0.70. A change of insulator was 0.69 eV off for electrons, against 0.64, and 0.87 for holes, against 0.92. Without silica, both were about twice as far off as predicting no change. Against internal photoemission, the conduction edges of insulators other than silica lay 0.5 eV too low on silicon, on average, and 0.5 eV too high on germanium. Barriers for holes were 0.7 eV too high on average, and Al₂O₃'s and HfO₂'s on silicon 0.9 to 2.3 eV too high. Nine of the alloy channels weren't compared, SiGe among them. The channel's gap, which the barrier for electrons subtracts, is unchecked, as are the density, the permittivity and the bonds.", "properties": {}}, "caveats": ["The potential feels no long-range field, and it sets where the ions near the interface end up, and so the interface's dipole. Melting eight pairs again in r²SCAN moved their mean barriers by up to 0.7 eV, and the standard errors leave that out.", "A stack has a gap if r²SCAN gives it over 0.3 eV at its one k-point. The others are averaged in, and the mean is unsound if they are the majority.", "By our own rule, a cell is partly crystallised if its cations' strongest Bragg peak is over half a perfect crystal's. Glassy ones have 0.15 to 0.4 of it, and some lie between.", "The hybrid's gaps of these glasses can miss those of real films by about 2 eV either way. Silica's is 9.9 eV against a measured 8.9 (Afanas'ev and Stesmans, 2000)."], "this_stack": {"electron_barrier_ev": 1.223, "hole_barrier_ev": 2.186, "r2scan_gap_at_one_k_point_ev": 2.371}, "mean_of_all_stacks": {"electron_barrier_ev": 0.969, "hole_barrier_ev": 2.44, "percent_with_a_gap": 100.0}, "partly_crystallised": false, "strongest_bragg_peak_of_the_cations": 0.266, "mean_atom_of_the_channel_faces": {"bonds_to_insulator_anions": 2.0, "bonds_to_insulator_cations": 0.0, "bonds_along_the_face": 0.0, "share_with_under_four_bonds": 0.0}, "largest_force_left_ev_angstrom": 0.112, "quench_ps": 13.8, "structure_from_learned_potential": {"lattice_angstrom": [[10.9, 0.0, 0.0], [0.0, 10.9, 0.0], [0.0, 0.0, 31.383]], "sites_fractional": [["Ga", 0.0275, 0.0266, 0.4361], ["Ga", 0.2397, 0.2336, 0.4342], ["Ga", 0.9816, 0.5068, 0.4367], ["Ga", 0.2579, 0.7708, 0.4393], ["Ga", 0.4779, 0.9787, 0.4389], ["Ga", 0.7837, 0.2768, 0.4349], ["Ga", 0.5129, 0.5188, 0.4322], ["Ga", 0.7333, 0.7482, 0.4236], ["P", 0.123, 0.383, 0.3951], ["P", 0.3737, 0.1161, 0.3918], ["P", 0.1251, 0.8767, 0.3931], ["P", 0.3682, 0.6298, 0.3933], ["P", 0.6249, 0.3707, 0.3941], ["P", 0.8795, 0.1277, 0.3919], ["P", 0.6132, 0.8825, 0.3877], ["P", 0.8756, 0.6291, 0.3875], ["Ga", 0.0043, 0.2563, 0.3485], ["Ga", 0.2508, 0.998, 0.3476], ["Ga", 0.0043, 0.7532, 0.3471], ["Ga", 0.2473, 0.5003, 0.3492], ["Ga", 0.4987, 0.2445, 0.3496], ["Ga", 0.7504, 0.0041, 0.3476], ["Ga", 0.4954, 0.7479, 0.3467], ["Ga", 0.7472, 0.4973, 0.3475], ["P", 0.125, 0.125, 0.3039], ["P", 0.375, 0.375, 0.3039], ["P", 0.125, 0.625, 0.3039], ["P", 0.375, 0.875, 0.3039], ["P", 0.625, 0.125, 0.3039], ["P", 0.875, 0.375, 0.3039], ["P", 0.625, 0.625, 0.3039], ["P", 0.875, 0.875, 0.3039], ["Ga", 0.0, 0.0, 0.2605], ["Ga", 0.25, 0.25, 0.2605], ["Ga", 0.0, 0.5, 0.2605], ["Ga", 0.25, 0.75, 0.2605], ["Ga", 0.5, 0.0, 0.2605], ["Ga", 0.75, 0.25, 0.2605], ["Ga", 0.5, 0.5, 0.2605], ["Ga", 0.75, 0.75, 0.2605], ["P", 0.125, 0.375, 0.2171], ["P", 0.375, 0.125, 0.2171], ["P", 0.125, 0.875, 0.2171], ["P", 0.375, 0.625, 0.2171], ["P", 0.625, 0.375, 0.2171], ["P", 0.875, 0.125, 0.2171], ["P", 0.625, 0.875, 0.2171], ["P", 0.875, 0.625, 0.2171], ["Ga", 0.0, 0.25, 0.1737], ["Ga", 0.25, 0.0, 0.1737], ["Ga", 0.0, 0.75, 0.1737], ["Ga", 0.25, 0.5, 0.1737], ["Ga", 0.5, 0.25, 0.1737], ["Ga", 0.75, 0.0, 0.1737], ["Ga", 0.5, 0.75, 0.1737], ["Ga", 0.75, 0.5, 0.1737], ["P", 0.125, 0.125, 0.1302], ["P", 0.375, 0.375, 0.1302], ["P", 0.125, 0.625, 0.1302], ["P", 0.375, 0.875, 0.1302], ["P", 0.625, 0.125, 0.1302], ["P", 0.875, 0.375, 0.1302], ["P", 0.625, 0.625, 0.1302], ["P", 0.875, 0.875, 0.1302], ["Ga", 0.993, 0.005, 0.0881], ["Ga", 0.2514, 0.2521, 0.0861], ["Ga", 0.003, 0.4977, 0.0851], ["Ga", 0.2522, 0.7474, 0.0883], ["Ga", 0.5042, 0.0013, 0.0864], ["Ga", 0.7482, 0.2542, 0.083], ["Ga", 0.5048, 0.4969, 0.086], ["Ga", 0.7517, 0.7481, 0.0855], ["P", 0.1318, 0.3773, 0.0381], ["P", 0.3834, 0.1315, 0.0441], ["P", 0.1268, 0.8811, 0.0504], ["P", 0.3824, 0.6296, 0.0435], ["P", 0.6273, 0.3847, 0.0376], ["P", 0.8759, 0.1231, 0.0383], ["P", 0.6302, 0.8784, 0.0405], ["P", 0.8837, 0.6274, 0.0416], ["Ga", 0.034, 0.2189, 0.9987], ["Ga", 0.2513, 0.0024, 0.0081], ["Ga", 0.0098, 0.7667, 0.0045], ["Ga", 0.2834, 0.4926, 0.9985], ["Ga", 0.4915, 0.2604, 0.9956], ["Ga", 0.7783, 0.9715, 0.9939], ["Ga", 0.4796, 0.7792, 0.9997], ["Ga", 0.7472, 0.5302, 0.9939], ["O", 0.9145, 0.882, 0.9733], ["O", 0.2568, 0.2933, 0.7966], ["O", 0.1539, 0.1049, 0.9744], ["Zr", 0.9857, 0.2326, 0.7176], ["Zr", 0.7393, 0.9815, 0.7607], ["Zr", 0.1136, 0.3682, 0.8351], ["Zr", 0.2867, 0.7647, 0.9301], ["O", 0.5184, 0.7513, 0.5374], ["O", 0.9332, 0.7731, 0.6399], ["O", 0.5772, 0.2844, 0.6496], ["Zr", 0.6181, 0.1029, 0.8996], ["Zr", 0.9364, 0.6133, 0.8489], ["O", 0.7943, 0.0336, 0.8173], ["Ga", 0.0362, 0.3649, 0.6069], ["O", 0.945, 0.4957, 0.5596], ["O", 0.1063, 0.9993, 0.7901], ["O", 0.5736, 0.9222, 0.874], ["Zr", 0.6402, 0.6414, 0.5132], ["Zr", 0.3672, 0.1492, 0.8175], ["O", 0.163, 0.6642, 0.6449], ["O", 0.1712, 0.1895, 0.7155], ["O", 0.1735, 0.9305, 0.6664], ["O", 0.4501, 0.3326, 0.5627], ["O", 0.9912, 0.2392, 0.9426], ["O", 0.1809, 0.4516, 0.496], ["Zr", 0.3628, 0.8968, 0.6587], ["O", 0.779, 0.8416, 0.7158], ["O", 0.8398, 0.6712, 0.7994], ["O", 0.9676, 0.4984, 0.6421], ["O", 0.3793, 0.3716, 0.9714], ["O", 0.0313, 0.734, 0.5626], ["O", 0.7058, 0.9614, 0.9402], ["Zr", 0.7383, 0.6746, 0.7486], ["O", 0.7756, 0.2055, 0.4892], ["Ga", 0.7949, 0.8628, 0.6581], ["Zr", 0.1186, 0.5682, 0.5361], ["O", 0.0119, 0.9979, 0.8728], ["O", 0.6299, 0.8278, 0.7806], ["O", 0.0148, 0.9915, 0.5927], ["O", 0.3805, 0.9652, 0.8096], ["O", 0.6058, 0.6919, 0.8636], ["O", 0.2981, 0.6159, 0.5569], ["Zr", 0.6279, 0.1289, 0.6726], ["Zr", 0.0581, 0.5925, 0.6954], ["O", 0.4796, 0.7542, 0.9406], ["Zr", 0.4978, 0.8222, 0.8272], ["O", 0.0979, 0.7364, 0.954], ["O", 0.8133, 0.2995, 0.6999], ["O", 0.3281, 0.7721, 0.8647], ["Zr", 0.9937, 0.8439, 0.9123], ["Zr", 0.3072, 0.5559, 0.6247], ["Ga", 0.5737, 0.6524, 0.6464], ["O", 0.7552, 0.2126, 0.8899], ["O", 0.476, 0.5247, 0.4904], ["O", 0.7964, 0.7001, 0.5473], ["O", 0.6895, 0.6654, 0.9652], ["O", 0.6894, 0.4741, 0.54], ["O", 0.5865, 0.6233, 0.7044], ["O", 0.5391, 0.1718, 0.9497], ["O", 0.0731, 0.4155, 0.7166], ["Zr", 0.8383, 0.3527, 0.5313], ["Zr", 0.8925, 0.1237, 0.5983], ["O", 0.5042, 0.1755, 0.853], ["O", 0.9907, 0.2357, 0.6433], ["Zr", 0.8572, 0.6309, 0.6033], ["O", 0.4986, 0.5343, 0.6128], ["O", 0.0752, 0.7478, 0.8606], ["O", 0.8478, 0.7436, 0.8933], ["Zr", 0.2407, 0.6266, 0.8085], ["O", 0.7493, 0.2645, 0.5804], ["Zr", 0.5972, 0.378, 0.5958], ["O", 0.6358, 0.5277, 0.7776], ["Zr", 0.0986, 0.8483, 0.6147], ["Zr", 0.1221, 0.1345, 0.9083], ["Zr", 0.618, 0.5236, 0.8422], ["O", 0.1769, 0.4453, 0.5885], ["O", 0.7015, 0.7488, 0.6283], ["O", 0.0076, 0.2276, 0.8621], ["O", 0.9791, 0.2583, 0.5601], ["O", 0.8618, 0.5838, 0.7095], ["O", 0.3624, 0.2906, 0.4688], ["Zr", 0.1652, 0.9005, 0.7354], ["Zr", 0.9621, 0.1035, 0.8127], ["O", 0.2574, 0.498, 0.8549], ["O", 0.2806, 0.5723, 0.9436], ["O", 0.2145, 0.7974, 0.789], ["O", 0.9867, 0.6255, 0.4815], ["O", 0.0079, 0.463, 0.8812], ["O", 0.1308, 0.1331, 0.4596], ["Zr", 0.1973, 0.9095, 0.8423], ["O", 0.1978, 0.7328, 0.4941], ["O", 0.2199, 0.2931, 0.8948], ["O", 0.7552, 0.8057, 0.4802], ["O", 0.0018, 0.2696, 0.7837], ["O", 0.5829, 0.0246, 0.48], ["O", 0.3344, 0.8729, 0.983], ["O", 0.4151, 0.7252, 0.6466], ["O", 0.4981, 0.0163, 0.6529], ["Zr", 0.3416, 0.7865, 0.534], ["O", 0.813, 0.4268, 0.9558], ["O", 0.7814, 0.033, 0.6483], ["O", 0.4389, 0.3641, 0.7427], ["O", 0.239, 0.0919, 0.8571], ["O", 0.7317, 0.5067, 0.6301], ["O", 0.8747, 0.3998, 0.4635], ["O", 0.3416, 0.8859, 0.7204], ["Zr", 0.6633, 0.7819, 0.9178], ["O", 0.0666, 0.7541, 0.7239], ["Zr", 0.7538, 0.0193, 0.4968], ["Zr", 0.3563, 0.4041, 0.515], ["Zr", 0.9311, 0.7789, 0.5089], ["O", 0.7841, 0.4834, 0.8616], ["O", 0.9076, 0.0734, 0.7435], ["Zr", 0.4658, 0.5383, 0.7454], ["O", 0.2704, 0.5494, 0.75], ["O", 0.9415, 0.9491, 0.4806], ["O", 0.6231, 0.0937, 0.7344], ["O", 0.0688, 0.5366, 0.8059], ["O", 0.1881, 0.921, 0.9118], ["O", 0.5009, 0.4329, 0.8777], ["O", 0.6426, 0.6226, 0.4481], ["O", 0.3, 0.4459, 0.6732], ["Ga", 0.8219, 0.4463, 0.6758], ["Zr", 0.8715, 0.3467, 0.9055], ["O", 0.4373, 0.6372, 0.8021], ["Zr", 0.3421, 0.4259, 0.9068], ["Zr", 0.2524, 0.3491, 0.7283], ["O", 0.2764, 0.8682, 0.5872], ["O", 0.3749, 0.868, 0.4676], ["O", 0.787, 0.0152, 0.5557]]}, "structure_after_r2scan": {"lattice_angstrom": [[10.9, 0.0, 0.0], [0.0, 10.9, 0.0], [0.0, 0.0, 31.383]], "sites_fractional": [["Ga", 0.0244, 0.0234, 0.4368], ["Ga", 0.2345, 0.2301, 0.4343], ["Ga", 0.9764, 0.5023, 0.4374], ["Ga", 0.2548, 0.766, 0.4396], ["Ga", 0.4714, 0.9752, 0.4402], ["Ga", 0.7799, 0.2726, 0.4349], ["Ga", 0.5102, 0.5148, 0.4317], ["Ga", 0.7296, 0.7446, 0.424], ["P", 0.1199, 0.3812, 0.3955], ["P", 0.3709, 0.114, 0.3922], ["P", 0.1231, 0.8746, 0.3934], ["P", 0.3667, 0.6281, 0.3931], ["P", 0.623, 0.3678, 0.3937], ["P", 0.8783, 0.1259, 0.392], ["P", 0.6105, 0.8821, 0.3887], ["P", 0.8739, 0.6277, 0.3879], ["Ga", 0.0027, 0.2544, 0.3484], ["Ga", 0.2489, 0.996, 0.3476], ["Ga", 0.0028, 0.7517, 0.3471], ["Ga", 0.2456, 0.4983, 0.349], ["Ga", 0.4965, 0.2424, 0.3493], ["Ga", 0.7489, 0.0023, 0.3477], ["Ga", 0.4945, 0.7471, 0.3468], ["Ga", 0.7457, 0.4959, 0.3475], ["P", 0.125, 0.125, 0.3039], ["P", 0.375, 0.375, 0.3039], ["P", 0.125, 0.625, 0.3039], ["P", 0.375, 0.875, 0.3039], ["P", 0.625, 0.125, 0.3039], ["P", 0.875, 0.375, 0.3039], ["P", 0.625, 0.625, 0.3039], ["P", 0.875, 0.875, 0.3039], ["Ga", 0.0, 0.0, 0.2605], ["Ga", 0.25, 0.25, 0.2605], ["Ga", 0.0, 0.5, 0.2605], ["Ga", 0.25, 0.75, 0.2605], ["Ga", 0.5, 0.0, 0.2605], ["Ga", 0.75, 0.25, 0.2605], ["Ga", 0.5, 0.5, 0.2605], ["Ga", 0.75, 0.75, 0.2605], ["P", 0.125, 0.375, 0.2171], ["P", 0.375, 0.125, 0.2171], ["P", 0.125, 0.875, 0.2171], ["P", 0.375, 0.625, 0.2171], ["P", 0.625, 0.375, 0.2171], ["P", 0.875, 0.125, 0.2171], ["P", 0.625, 0.875, 0.2171], ["P", 0.875, 0.625, 0.2171], ["Ga", 0.0, 0.25, 0.1737], ["Ga", 0.25, 0.0, 0.1737], ["Ga", 0.0, 0.75, 0.1737], ["Ga", 0.25, 0.5, 0.1737], ["Ga", 0.5, 0.25, 0.1737], ["Ga", 0.75, 0.0, 0.1737], ["Ga", 0.5, 0.75, 0.1737], ["Ga", 0.75, 0.5, 0.1737], ["P", 0.125, 0.125, 0.1302], ["P", 0.375, 0.375, 0.1302], ["P", 0.125, 0.625, 0.1302], ["P", 0.375, 0.875, 0.1302], ["P", 0.625, 0.125, 0.1302], ["P", 0.875, 0.375, 0.1302], ["P", 0.625, 0.625, 0.1302], ["P", 0.875, 0.875, 0.1302], ["Ga", 0.9929, 0.0043, 0.0882], ["Ga", 0.2509, 0.2514, 0.0861], ["Ga", 0.0025, 0.4971, 0.0853], ["Ga", 0.2535, 0.7478, 0.0878], ["Ga", 0.5039, 0.9995, 0.0862], ["Ga", 0.7488, 0.2527, 0.0835], ["Ga", 0.5042, 0.4957, 0.0865], ["Ga", 0.7521, 0.7487, 0.0859], ["P", 0.1295, 0.3755, 0.0385], ["P", 0.3804, 0.1279, 0.0444], ["P", 0.1252, 0.8797, 0.0505], ["P", 0.3847, 0.6271, 0.0434], ["P", 0.6255, 0.381, 0.0385], ["P", 0.8741, 0.1211, 0.0387], ["P", 0.6292, 0.8754, 0.0412], ["P", 0.8819, 0.626, 0.042], ["Ga", 0.0317, 0.2165, 0.999], ["Ga", 0.2496, 0.9986, 0.0071], ["Ga", 0.0075, 0.7651, 0.0049], ["Ga", 0.2815, 0.4901, 0.9998], ["Ga", 0.4882, 0.2567, 0.9968], ["Ga", 0.7751, 0.9685, 0.9945], ["Ga", 0.5169, 0.739, 0.9976], ["Ga", 0.7427, 0.5266, 0.9961], ["O", 0.9107, 0.8794, 0.974], ["O", 0.246, 0.2868, 0.7975], ["O", 0.1513, 0.1051, 0.9747], ["Zr", 0.9737, 0.2275, 0.7185], ["Zr", 0.7318, 0.9739, 0.7602], ["Zr", 0.1071, 0.3619, 0.8364], ["Zr", 0.2837, 0.765, 0.9329], ["O", 0.5097, 0.7427, 0.5382], ["O", 0.9212, 0.7586, 0.6406], ["O", 0.5655, 0.2754, 0.6487], ["Zr", 0.6113, 0.0989, 0.9005], ["Zr", 0.9292, 0.6062, 0.8492], ["O", 0.7862, 0.0257, 0.8172], ["Ga", 0.023, 0.356, 0.6075], ["O", 0.9344, 0.4885, 0.5597], ["O", 0.0959, 0.9888, 0.7901], ["O", 0.5708, 0.9152, 0.8742], ["Zr", 0.6331, 0.6368, 0.513], ["Zr", 0.3604, 0.1435, 0.8174], ["O", 0.1503, 0.6542, 0.6459], ["O", 0.1583, 0.1856, 0.7157], ["O", 0.162, 0.9161, 0.6678], ["O", 0.4377, 0.3256, 0.5618], ["O", 0.9823, 0.233, 0.9434], ["O", 0.171, 0.4406, 0.4976], ["Zr", 0.3522, 0.8861, 0.6585], ["O", 0.7694, 0.8327, 0.7157], ["O", 0.8291, 0.6613, 0.7998], ["O", 0.9495, 0.4872, 0.6419], ["O", 0.3759, 0.3676, 0.9731], ["O", 0.024, 0.728, 0.5622], ["O", 0.7028, 0.9584, 0.9404], ["Zr", 0.7255, 0.6671, 0.7493], ["O", 0.7689, 0.1998, 0.4891], ["Ga", 0.7835, 0.8528, 0.6578], ["Zr", 0.1085, 0.5604, 0.5365], ["O", 0.0033, 0.9911, 0.8724], ["O", 0.6227, 0.8202, 0.7811], ["O", 0.0022, 0.9818, 0.5962], ["O", 0.3753, 0.96, 0.8099], ["O", 0.6004, 0.6867, 0.8639], ["O", 0.2889, 0.6053, 0.5572], ["Zr", 0.6167, 0.1205, 0.6726], ["Zr", 0.0377, 0.5867, 0.6945], ["O", 0.4789, 0.7559, 0.9396], ["Zr", 0.4889, 0.8143, 0.8274], ["O", 0.0924, 0.7319, 0.9543], ["O", 0.7991, 0.2911, 0.7009], ["O", 0.3217, 0.769, 0.8652], ["Zr", 0.9881, 0.8381, 0.9127], ["Zr", 0.2956, 0.5463, 0.6252], ["Ga", 0.5619, 0.6395, 0.6471], ["O", 0.7468, 0.2093, 0.89], ["O", 0.4712, 0.5224, 0.49], ["O", 0.7882, 0.6949, 0.5477], ["O", 0.6652, 0.6648, 0.9723], ["O", 0.682, 0.4693, 0.541], ["O", 0.5752, 0.6113, 0.7053], ["O", 0.5366, 0.1678, 0.9511], ["O", 0.0626, 0.4133, 0.7171], ["Zr", 0.8284, 0.346, 0.531], ["Zr", 0.8807, 0.1152, 0.5986], ["O", 0.4915, 0.17, 0.8554], ["O", 0.9772, 0.2281, 0.6445], ["Zr", 0.8415, 0.6199, 0.603], ["O", 0.4849, 0.5235, 0.6132], ["O", 0.0652, 0.7429, 0.8606], ["O", 0.8399, 0.7341, 0.8962], ["Zr", 0.2364, 0.6192, 0.8107], ["O", 0.7376, 0.2563, 0.5799], ["Zr", 0.5846, 0.3684, 0.595], ["O", 0.6279, 0.5162, 0.7784], ["Zr", 0.0883, 0.8366, 0.6152], ["Zr", 0.1153, 0.1287, 0.9086], ["Zr", 0.6115, 0.5172, 0.8432], ["O", 0.1627, 0.439, 0.5908], ["O", 0.6887, 0.7381, 0.6291], ["O", 0.0005, 0.2212, 0.8628], ["O", 0.9673, 0.2507, 0.5612], ["O", 0.8453, 0.5742, 0.7095], ["O", 0.3598, 0.2904, 0.4673], ["Zr", 0.1567, 0.8879, 0.7362], ["Zr", 0.9538, 0.096, 0.8132], ["O", 0.2507, 0.4916, 0.857], ["O", 0.2805, 0.5698, 0.9453], ["O", 0.2109, 0.7889, 0.7897], ["O", 0.9799, 0.6196, 0.4827], ["O", 0.001, 0.4571, 0.8822], ["O", 0.1279, 0.1294, 0.461], ["Zr", 0.1894, 0.9034, 0.8426], ["O", 0.1944, 0.7219, 0.4939], ["O", 0.2141, 0.2865, 0.8966], ["O", 0.7469, 0.8017, 0.481], ["O", 0.9915, 0.2628, 0.7844], ["O", 0.575, 0.0216, 0.4817], ["O", 0.3255, 0.8689, 0.9822], ["O", 0.4039, 0.7139, 0.648], ["O", 0.4878, 0.0065, 0.6539], ["Zr", 0.3337, 0.7784, 0.5343], ["O", 0.8054, 0.4298, 0.9554], ["O", 0.7692, 0.0231, 0.6485], ["O", 0.4303, 0.347, 0.7439], ["O", 0.2289, 0.0869, 0.8561], ["O", 0.7144, 0.4984, 0.6307], ["O", 0.8694, 0.3949, 0.4641], ["O", 0.3331, 0.8762, 0.7203], ["Zr", 0.6575, 0.7833, 0.9159], ["O", 0.0556, 0.7416, 0.7259], ["Zr", 0.7467, 0.0136, 0.4962], ["Zr", 0.3496, 0.4019, 0.5137], ["Zr", 0.9229, 0.7743, 0.5089], ["O", 0.7775, 0.4777, 0.8625], ["O", 0.898, 0.067, 0.7436], ["Zr", 0.4592, 0.5216, 0.7468], ["O", 0.2683, 0.5338, 0.7541], ["O", 0.9355, 0.9433, 0.4802], ["O", 0.6145, 0.0853, 0.7344], ["O", 0.0628, 0.5299, 0.8075], ["O", 0.179, 0.9176, 0.9118], ["O", 0.4963, 0.4291, 0.8799], ["O", 0.6412, 0.6167, 0.448], ["O", 0.2947, 0.4405, 0.6751], ["Ga", 0.8049, 0.4363, 0.6758], ["Zr", 0.8642, 0.3422, 0.9064], ["O", 0.4332, 0.63, 0.8035], ["Zr", 0.3368, 0.4201, 0.9086], ["Zr", 0.2421, 0.3432, 0.729], ["O", 0.266, 0.8567, 0.5885], ["O", 0.3685, 0.8641, 0.469], ["O", 0.7826, 0.0069, 0.555]]}, "definitions": "The barrier for holes is the channel's valence edge less the insulator's, and that for electrons is the insulator's conduction edge less the channel's. By our own rule, the glass's valence edge passes over one filled level for every 20 anions, which in oxides usually puts it 0.2 to 0.7 eV under the highest, and with nitrogen can put it further. Its conduction edge passes over up to as many empty levels that are spread over fewer than ten atoms.", "run_times": ["r²SCAN and HSE06 on the channel's crystal in our DFT code (8 atoms): 15 s on 16 vCPUs (AMD EPYC).", "melt, quench and vibrations of the glass with PET-MAD, 6 runs (103 atoms): 2,707 to 3,228 s each on 4 vCPUs (AMD EPYC).", "r²SCAN relaxation of the glass in our DFT code, 6 runs (103 atoms): 132 to 308 s each on 16 vCPUs (AMD EPYC).", "levels of the glass in our DFT code, once with HSE06 and twice with dielectric-dependent PBE0, 6 runs (103 atoms): 269 to 403 s each on 16 vCPUs (AMD EPYC, Intel Xeon).", "melt and quench of the insulator on the channel with PET-MAD, 10 runs (218 atoms): 753 to 1,411 s each on 16 vCPUs (AMD EPYC, Intel Xeon).", "r²SCAN relaxation of the stack in our DFT code, 10 runs (218 atoms): 116 to 218 s each on 16 vCPUs (AMD EPYC)."]}